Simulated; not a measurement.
{"film": "amorphous In–Ga oxide (In:Ga = 1:1)", "defect": "one added H", "method": "Plane-wave PAW DFT in VASP 6.6.1, with the potentials In_d, Ga_d_GW, Zn, O and H, at 450 eV, in a periodic amorphous cell of about 72 metal atoms, made self-consistent at the one k-point (¼, ¼, ¼). Each run begins with a rough one in PBEsol, which in a charged cell gives a BRMIX warning, as it starts from neutral atoms. Every run is a single point at a structure that r²SCAN relaxed in our DFT code, in a cell that a learned potential had quenched. A defect's structure is a minimum from a search about one site. It needn't be the lowest there, nor its charge the stable one. The cell has one defect for about 100 O, and a uniform background cancels any charge. Its O are matched to the perfect film's by the least movement, which also names any vacant site, and a distance from the defect is from the nearest of that site and its H. r²SCAN and LAK are meta-GGAs, and HSE06 is a screened hybrid. A shift is a core electron's binding energy, as XPS sees it, less its element's mean in the perfect cell. An initial-state shift has no hole, and is that of the depth of r²SCAN's 1s level, for the metals too. A shift with the hole comes from the cost in total energy of taking an electron from one atom's O 1s, In 3d, Ga 2p or Zn 2p shell and out of the cell, while the valence electrons relax, without spin, and the atoms and the other core electrons are held. That cost less the 1s level's depth is set against its mean over eight O, or two atoms of that metal, drawn at random from the perfect cell, and the difference is added to the initial-state shift. A defect's cell is aligned with the perfect one on the levels of the half of the atoms that lie furthest from the defect. The atoms described are any hydroxyl's O, the nearest metal to any H on metal and, where electrons are trapped, the nearby metal or pair of metals whose spheres gain most s electrons in r²SCAN. Beside an H, those must also match the metals that hold the electrons in our DFT code. If that leaves no O or no metal, the most changed one is added, which is that within 4 Å whose 1s level the defect moves most, up or down. In, Ga and Zn count as bonded to O within 2.65, 2.35 and 2.5 Å, and to H within 2.45, 2.2 and 2.25, and H to O within 1.3.", "film's_making": "The film is modelled by 8 cubic, periodic and stoichiometric cells of 180 atoms, with no surface and no hydrogen of their own. A learned potential cooled each from a melt, at 10 K/ps from 1,900 to 700 K, at no pressure. r²SCAN relaxed the cells to zero pressure, though a cube keeps a shear stress of about 1 GPa, and aged them: it put a vacancy (neutral, and +2) or a proton at each O, or a hydride beside each metal atom, relaxed, undid that and relaxed again, and kept any form that was over 0.04 eV lower with no O–O or metal–metal bond. A wider search can still find lower ones. A sputtered or ALD film isn't made so, and its structure may differ.", "known_errors": "An initial-state shift can have the wrong sign beside a defect: in our first 450 or so defects, r²SCAN's hole added 0.4 to 1.0 eV at a hydroxyl, and took 0.3 to 1.0 eV from a metal with trapped electrons, 0.2 ± 0.1 from a hydride's metal and 0.1 ± 0.2 from an O beside a vacancy. Beside a charged defect that was alone, with no free carriers, the shifts would be roughly 0.2 eV higher for each positive charge and lower for each negative one, which can be 100% of them, and that isn't added. The few drawn atoms leave the zero of the shifts with a hole unsure by about 0.04 eV, or 8% of a shift of 0.5 eV. In five defects' cells, a cutoff of 600 eV or four k-points moved r²SCAN's shifts by at most 0.01 eV, or 2% of their mean size. Between gases, such shifts were within about 5% of those of PySCF with all electrons, though each metal had only two or three gases. No larger cell was tried, and no second code has repeated a film.", "lab_check": "Against hydroxyls' measured O 1s shifts in eight crystalline hydroxides and oxyhydroxides, r²SCAN's were 14% (0.16 eV) off on average, mostly too small, which passes our bar of 25%. LAK's and HSE06's were 12% off. In amorphous InGaZnO₄, ZnGa₂O₄ and ZnAl₂O₄, seven separations of O 1s from a metal's line, less the same in that metal's own oxide, were 92% (0.23 eV) off in r²SCAN, which misses that bar, though the sources themselves scatter by 0.1 to 0.3 eV. The shifts of metal–metal bonds in GaSe and InSe had the right sign and were 33% too small, but are too few for a test. No shift at a vacancy or a hydride was checked.", "series": "XPS shifts: added H atoms in amorphous In–Ga oxide (In:Ga = 1:1)", "cell": {"name": "cell 5, site 122", "atoms_with_no_defect": "In36 Ga36 O108", "side_Å": 13.21, "film's_density_g/cm³": 6.02}, "charge": "−1", "hydrogen_is": "a hydroxyl", "atoms_within_4_Å_of_the_defect_or_described_below,_by_their_numbers_in_this_cell,_xyz_in_Å": "H 180: 0.00 0.00 0.00; O 76: -0.69 0.11 0.68; O 116: 1.74 -1.36 0.59; O 86: -0.50 1.68 -1.70; O 122: 0.31 -1.10 -2.20; In 26: 0.53 -0.29 2.42; In 18: -1.40 2.11 0.12; In 25: -2.01 -1.69 -0.21; In 32: 2.24 -0.79 -1.41; O 109: 1.93 1.08 1.84; O 81: -2.43 -0.11 -1.53; Ga 66: -1.04 0.13 -2.76; Ga 54: 2.38 2.29 0.51; O 179: 0.47 3.34 0.70; O 112: 3.37 0.77 -0.34; O 124: 0.20 -2.30 2.68; O 72: -2.89 -1.41 1.69; O 176: -3.34 1.45 0.86; Ga 38: 1.60 -2.97 1.61; O 113: -0.49 0.87 3.80; In 1: 3.66 -0.47 1.38; O 126: 2.66 0.57 -2.93; In 15: -0.72 -4.06 -0.97", "about_this_form": ["Its H is bonded as at charge +1, and metals nearby trap the two further electrons. Except in Ga-rich films with no In, such forms nearly always lie over their site's form at +1 in HSE06, even with the Fermi level at the conduction edge.", "The film doesn't go back once this defect is undone, so its changes include a lasting rearrangement."], "atoms": [{"line": "O 1s of atom 76", "is": "a hydroxyl's O", "neighbours_(and_how_many_O_each_metal_has)": "In at 2.16 Å (6 O), In at 2.19 Å (6 O), In at 2.40 Å (4 O); H at 0.970 Å", "from_the_defect_Å": 0.97, "in_the_perfect_film": "In at 2.04 Å (5 O), In at 2.06 Å (5 O), In at 2.07 Å (6 O)", "moved_from_there_Å": 0.32, "initial-state_shift_in_r²SCAN_eV": 1.09, "of_which_the_change_from_the_perfect_film_eV": 1.45, "shift_with_the_hole_eV": {"r²SCAN": 1.71, "LAK": 1.83, "HSE06": 1.72}}, {"line": "In 3d of atom 25", "is": "a metal with a share of the trapped electrons", "neighbours": "O at 2.09, 2.11, 2.40 and 2.40 Å; nearest metal In at 2.80 Å", "from_the_defect_Å": 2.63, "in_the_perfect_film": "O at 2.02, 2.05, 2.06, 2.16 and 2.54 Å; nearest metal Ga at 3.06 Å", "moved_from_there_Å": 0.66, "s_electrons_gained_in_r²SCAN": 0.12, "initial-state_shift_in_r²SCAN_eV": 0.45, "of_which_the_change_from_the_perfect_film_eV": 0.55, "shift_with_the_hole_eV": {"r²SCAN": -0.06, "LAK": -0.06, "HSE06": -0.06}}, {"line": "In 3d of atom 15", "is": "a metal with a share of the trapped electrons", "neighbours": "O at 2.09, 2.22, 2.30 and 2.34 Å; nearest metal In at 2.80 Å", "from_the_defect_Å": 4.23, "in_the_perfect_film": "O at 2.04, 2.05, 2.16, 2.18 and 2.27 Å; nearest metal Ga at 3.29 Å", "moved_from_there_Å": 0.44, "s_electrons_gained_in_r²SCAN": 0.1, "initial-state_shift_in_r²SCAN_eV": 0.52, "of_which_the_change_from_the_perfect_film_eV": 0.36, "shift_with_the_hole_eV": {"r²SCAN": 0.03, "LAK": 0.01, "HSE06": 0.04}}], "other_atoms_within_4_Å": {"columns": "the atom (and its neighbours), its distance from the defect in Å, its initial-state shift in r²SCAN, and the change in that from the perfect film, in eV", "rows": ["O 116 (In3Ga, was In3) 2.28 -0.30 -0.10", "O 86 (In2Ga) 2.44 -0.74 0.10", "O 122 (InGa2, was In2Ga2) 2.48 0.00 -0.28", "In 26 (6 O) 2.49 0.05 0.44", "In 18 (6 O, was 5 O) 2.53 0.10 0.21", "In 32 (5 O) 2.76 0.16 -0.20", "O 109 (In3Ga) 2.87 -0.07 0.28", "O 81 (InGa2) 2.88 -0.32 -0.29", "Ga 66 (5 O) 2.96 -0.24 -0.11", "Ga 54 (5 O) 3.35 -0.16 0.13", "O 179 (In2Ga2) 3.45 0.13 0.03", "O 112 (In3Ga) 3.48 -0.02 0.10", "O 124 (In2Ga) 3.53 0.22 0.01", "O 72 (In2Ga) 3.63 0.11 0.32", "O 176 (InGa2, was InGa3) 3.74 -0.32 0.12", "Ga 38 (5 O, was 4 O) 3.74 -0.02 -0.33", "O 113 (In2Ga) 3.93 -0.09 0.31", "In 1 (6 O) 3.94 -0.27 -0.05", "O 126 (In2Ga) 4.00 -0.18 0.02"]}, "initial-state_shifts_in_r²SCAN_of_the_cell's_107_O_other_than_a_hydroxyl's": {"mean_change_from_the_perfect_film_of_the_12_within_4_Å_eV": 0.05, "greatest_eV": {"here": 0.83, "at_the_same_sites_in_the_perfect_film": 0.98}, "number_over_+0.8_eV": {"here": 2, "at_the_same_sites_in_the_perfect_film": 2}}, "rough_addition_to_the_shifts_beside_the_defect_if_it_were_alone,_with_no_background_or_free_carriers,_as_a_point_charge_in_the_film's_calculated_static_permittivity_eV": -0.2, "mean_seconds_for_one_hole_on_16_vCPUs,_with_the_last_two_starting_from_r²SCAN's_orbitals": {"the start in PBEsol": 332, "r²SCAN": 526, "LAK": 697, "HSE06": 3332}, "run_times": ["r²SCAN ground state, with core levels and field gradients, in VASP, 2 runs (180 to 181 atoms): 792 to 894 s each on 16 vCPUs (AMD EPYC, Intel Xeon).", "single points with a core hole in r²SCAN, then LAK, then HSE06, in VASP, 3 runs (181 atoms): 3,828 to 5,522 s each on 16 vCPUs (AMD EPYC, Intel Xeon).", "LAK ground state, with core levels and field gradients, in VASP (181 atoms): 605 s on 16 vCPUs (AMD EPYC).", "HSE06 ground state, with core levels and field gradients, in VASP (181 atoms): 2,550 s on 16 vCPUs (AMD EPYC)."]}